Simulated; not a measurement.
{"formula": "Sr3Se2S", "space_group": "P-3m1", "property": "electronic permittivity and Born charges", "method": {"name": "HSE06 perturbation theory, with the ions held, on the structure from r²SCAN+rVV10", "program": "dft", "known_error": "In our tests of HSE06 on 19 crystals without moments, the electronic permittivity was typically 2% from the measured one, and at worst 35% too low."}, "notes": ["The indices and the reflectance, at normal incidence, hold well below the gap and above the vibrations, and the polarisability is by Clausius and Mossotti's relation. A single permittivity is a mean over directions, and the single index and the reflectance follow from the mean electronic permittivity. The principal indices are listed lowest first, and the birefringence is their spread.", "Tensors have x along a and y in the plane of a and b, and a Born tensor is that of the atom at its site's listed position, with a row for each direction of the field. An element's sites are numbered in the structure's order.", "The structure's stability wasn't tested in HSE06.", "The remaining notes are on the crystal's structure and ground state.", "The gap in r²SCAN+rVV10 is typically 20 to 30% too narrow, by our tests."], "caution": "Some of these results are doubtful; see the notes after them.", "values": {"electronic_permittivity": 4.52, "refractive_index": 2.13, "principal_refractive_indices": [2.123, 2.126, 2.126], "birefringence": 0.003, "reflectance_below_the_gap": 0.13, "electronic_polarisability_Å3_per_formula_unit": 22.6, "electronic_permittivity_tensor": [[4.52, 0, 0], [0, 4.52, 0], [0, 0, 4.51]], "born_charges_e": [{"site": "Sr1", "mean": 2.31, "tensor": [[2.33, 0, 0], [0, 2.33, 0], [0, 0, 2.29]]}, {"site": "Sr2", "mean": 2.37, "tensor": [[2.36, 0, 0], [0, 2.36, 0], [0, 0, 2.39]]}, {"site": "Se", "mean": -2.31, "tensor": [[-2.31, 0, 0], [0, -2.31, 0], [0, 0, -2.29]]}, {"site": "S", "mean": -2.45, "tensor": [[-2.43, 0, 0], [0, -2.43, 0], [0, 0, -2.49]]}]}, "structure": {"cell": {"a": 4.359, "c": 10.686}, "sites": [["Sr", "1a", 0, 0, 0], ["Sr", "2d", "1/3", "2/3", 0.3406], ["Se", "2d", "1/3", "2/3", 0.8297], ["S", "1b", 0, 0, 0.5]], "relaxed_in": "r²SCAN+rVV10", "starting_structure": "a calculated one from the Open Quantum Materials Database"}, "ground_state": {"method": "r²SCAN+rVV10", "program": "dft", "energy_above_hull_meV_per_atom": 5, "magnetic_order": "none"}, "notes_on_the_results": {"notes": ["Those differ slightly, which adds to the error of any difference between the runs, and can by itself fail a check.", "The field's k-mesh was a little too coarse. So HSE06's response is corrected by two thirds of the change that r²SCAN shows from that mesh to a converged one, since HSE06's electronic permittivity changed by about that share in our tests. Uncorrected, the mean electronic permittivity is 4.48."]}, "run_times": {"this_property": ["HSE06 single point (6 atoms, 36 k-points): 8 s on 16 vCPUs (AMD EPYC).", "HSE06 DFPT permittivity and Born charges with their ground state (6 atoms, 36 k-points): 3.4 min on 16 vCPUs (AMD EPYC).", "r²SCAN DFPT permittivity and Born charges with their ground state (6 atoms, 36 k-points): 33 s on 4 vCPUs (AMD EPYC).", "r²SCAN DFPT permittivity and Born charges with their ground state (6 atoms, 81 k-points, further k-points of its own for the field's response): 27 s on 4 vCPUs (AMD EPYC).", "Together these used 61 vCPU-minutes."]}}